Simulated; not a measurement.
{"formula": "BeTe", "space_group": "F-43m", "property": "an insulator's gap by GW with its levels iterated, and r²SCAN's screening held", "method": {"name": "evGW₀, starting from the crystal as relaxed in r²SCAN", "program": "VASP 6.6.1; our DFT code", "as_run": ["evGW₀, by VASP on top of our DFT code's G₀W₀, on the structure that r²SCAN relaxed in our DFT code, without spin–orbit coupling or phonons. The levels in G are iterated, while the orbitals and the screening stay r²SCAN's."], "by_quantity": ["band gap, least direct gap: evGW₀"], "in_general": "The quasiparticle levels are put back into the Green's function until they reproduce themselves, while the orbitals and the screening stay r²SCAN's. That suits s and p semiconductors, and fails where r²SCAN's bands are poor. Spin–orbit coupling and phonons are left out. On nine simple solids it missed measured gaps, with phonons' effect removed, by 0.1 eV on average and 0.4 at worst. Our DFT code calculates the first step and VASP the further cycles. Our own scripts extrapolate the first step in plane waves and k-points, add the cycles' change, and interpolate onto denser bands."}, "notes": ["evGW₀, by VASP on top of our DFT code's G₀W₀, on the structure that r²SCAN relaxed in our DFT code, without spin–orbit coupling or phonons. The levels in G are iterated, while the orbitals and the screening stay r²SCAN's.", "Convergence: the first step is our DFT code's, extrapolated in its k-mesh and basis. What the cycles add to it is VASP's, on 64 k-points with the screening cut off at 100 eV. The numerical error is about ±0.09 eV, its largest part from the first step's extrapolations.", "Spin–orbit coupling on Te can narrow the gap by tenths of an eV or more where its p or d states form a band edge, above all a degenerate one."], "structure": {"cell": {"a": 5.658}, "sites": [["Be", "4a", 0, 0, 0], ["Te", "4c", 0.25, 0.25, 0.25]], "relaxed_in": "r²SCAN", "starting_structure": "a calculated one from the Materials Project"}, "values": {"band_gap_by_evGW₀_in_eV": 3.34, "least_direct_gap_by_evGW₀_in_eV": 5.18}, "notes_on_the_results": {"notes": ["Band gap by evGW₀: 3.34 eV, indirect, from Γ to X. The least direct gap is 5.18 eV, at Γ.", "Between the two edge states r²SCAN gives a gap of 2.38 eV, one step of GW from it gives 3.26 and evGW₀ gives 3.34.", "One step keeps only the share Z of the correction, 0.80 at the top and 0.81 at the bottom, and iterating the levels restores part of the rest."], "on_the_method": {"caveats": ["The numerical error is about ±0.09 eV, its largest part from the first step's extrapolations."], "uncertainty_of_the_calculation": {"band gap": "0.09 eV"}}}, "run_times": {"this_calculation": ["Our DFT code, G₀W₀@r²SCAN quasiparticle energies with their ground state, 6 runs (2 atoms): from 2 s (2×2×2 k-mesh, 112 bands, 100 eV screening cutoff) to 4.5 min (2×2×2 k-mesh, 1,521 bands, 600 eV screening cutoff) on 4 vCPUs (Intel Xeon), summing to 6.1 min.", "Our DFT code, r²SCAN single point with band energies (2 atoms, 6×6×6 k-mesh, bands at 9 k-points): 1 s on 4 vCPUs (Intel Xeon)."]}}